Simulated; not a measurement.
{"formula": "Hg3AsS4Cl", "space_group": "P6_3mc", "property": "relaxed structure and ground state", "method": {"name": "SCAN", "program": "VASP 6.6.1", "in_general": "The crystal is relaxed with density functional theory in VASP, a plane-wave PAW code, using SCAN, a meta-GGA functional, with spin. DFT starts from a learned potential's guess (PET-MAD or PET-OMat) where that lies near the starting structure, and from the starting structure too where the guess goes far. A few collinear magnetic orders are tried wherever a moment survives, and the relaxation keeps the starting symmetry unless such an order lowers it. All this is at 0 K, for perfectly ordered crystals, without zero-point energy, spin–orbit coupling, a Hubbard U or long-range dispersion forces. VASP gives the energies, forces and stresses, and our own optimiser moves the atoms and the cell, with the stress corrected for the finite cutoff."}, "values": {"volume_Å3_per_atom": 24.81, "density_g_per_cm3": 6.25, "formation_energy_eV_per_atom": -0.303, "band_gap_eV": 1.74, "least_direct_gap_eV": 2.09, "magnetic_order": "none"}, "structure": {"cell": {"a": 7.472, "c": 9.236}, "sites": [["Hg", "6c", 0.4964, 0.5036, 0], ["As", "2a", 0, 0, 0.0184], ["S", "2b", "1/3", "2/3", 0.1351], ["S", "6c", 0.1491, 0.8509, 0.386], ["Cl", "2b", "1/3", "2/3", 0.7128]], "relaxed_in": "SCAN", "starting_structure": "a measured one from the Crystallography Open Database", "before_relaxation": {"space_group": "P6_3mc", "cell": {"a": 7.431, "c": 9.003}, "sites": [["Hg", "6c", 0.4959, 0.5041, 0], ["As", "2a", 0, 0, 0.0227], ["S", "2b", "1/3", "2/3", 0.1387], ["S", "6c", 0.1486, 0.8514, 0.3859], ["Cl", "2b", "1/3", "2/3", 0.7193]]}}, "measured": ["Measured at an unlisted temperature: a = 7.431 Å and c = 9.003 Å (Inorganic Chemistry, 2000; COD 4321633). The relaxed volume is 3.7% larger. In the measured cell, the relaxed fractional coordinates put every atom within 0.05 Å of its measured place."], "notes_on_the_results": {"notes": ["Relaxed Hg₃AsS₄Cl: space group P6_3mc, 18 atoms in the primitive cell, 24.81 Å³ per atom, 6.25 g/cm³", "Neighbours: Hg has 3 S (1 at 2.45 and 2 at 2.53 Å) and 2 Cl at 2.95 and 3.39 Å. As has 3 S at 2.28 Å [AsS₃ trigonal pyramid]. S1 has 3 Hg at 2.45 Å. S2 has 1 As at 2.28 Å and 2 Hg at 2.53 Å. Cl has 6 Hg (3 at 2.95 and 3 at 3.39 Å). The shortest Hg–Hg distance is 3.66 Å and Hg–As 3.74 Å.", "The strongest bonds, judged by their lengths, form a three-dimensional network, which would be layers without the Hg–Cl bonds of 3.39 Å or more.", "Formation energy: −0.303 eV per atom, from simple cubic Hg (space group Pm-3m; SCAN puts this form 1 meV per atom lower than α-Hg), grey As (space group R-3m), orthorhombic S₈ (space group Fddd) and Cl₂ molecules.", "Magnetism: no moments survive from a start with parallel spins.", "Band gap (SCAN): 1.74 eV, indirect, from K to a point near k = (0, 0, 0.25). The least direct gap is 2.09 eV, at a point near k = (0, 0, 0.25). Here k is in the reciprocal axes of the conventional cell."]}, "run_times": {"this_calculation": ["The learned potential PET-MAD, first guess at the structure, which DFT may not use (18 atoms): 10 s on 4 vCPUs (AMD EPYC).", "VASP, SCAN single point (18 atoms, 18 k-points, spin-polarised, light settings): 11 min on 4 vCPUs (AMD EPYC).", "The learned potential PET-OMat, finite-difference Hessian to precondition DFT's relaxation, 2 runs (18 atoms): 10 to 14 s each on 4 vCPUs (AMD EPYC).", "VASP, SCAN relaxation, 2 runs (18 atoms): 6.8 min (18 k-points, 4 steps) and 12 min (4×4×4 k-mesh, 3 steps) on 16 vCPUs.", "VASP, SCAN single point with band energies (18 atoms, 3×3×3 k-mesh, bands at 45 k-points): 13 min on 16 vCPUs (AMD EPYC).", "Together these used 9.3 vCPU-hours."]}}